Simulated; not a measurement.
{"material": "amorphous In₄₉Ga₁₉Sn₁₈Zn₁₄ oxide", "nominal_atomic_percent": {"Ga": 7.54, "In": 19.44, "O": 60.32, "Sn": 7.14, "Zn": 5.56}, "how_its_cells_were_made": "The learned potential PET-MAD-S 1.6 cooled 6 melts of about 99 atoms (starting temperature 2900 to 3500 K) at 65 to 77 K/ps, with its pressure corrected to DFT's, to 45% of their starting temperature, and then to 300 K in a few ps. VASP, in r²SCAN+rVV10 without spin, then relaxed each glass's atoms and volume at 0 K. Springs kept the hot anions from pairing. So fast a quench leaves more disorder than a real glass has, and the composition may really crystallise or unmix.", "cell": "Number 4 of 6. One cell's values scatter about the glass's.", "atoms_in_the_cell": {"Ga": 8, "In": 20, "O": 61, "Sn": 7, "Zn": 5}, "structure": {"method": "A learned potential's quench, last relaxed in r²SCAN+rVV10 by our DFT code.", "cubic_cell_side_angstrom": 10.824, "positions_angstrom": {"Ga": [[9.0, 5.05, 0.63], [5.88, 2.02, 1.67], [1.92, 0.06, 5.76], [2.84, 2.4, 1.55], [8.56, 7.22, 3.11], [0.4, 9.52, 8.48], [7.66, 7.79, 10.7], [1.28, 3.11, 5.45]], "In": [[6.72, 3.31, 6.41], [1.7, 4.45, 9.99], [7.69, 1.48, 9.39], [9.85, 0.92, 6.15], [2.98, 8.09, 6.43], [4.2, 1.9, 4.75], [5.38, 9.94, 1.28], [10.34, 2.21, 0.59], [9.39, 10.0, 0.94], [3.69, 5.03, 4.38], [6.1, 7.14, 6.03], [3.42, 8.24, 3.22], [4.06, 7.49, 9.4], [6.83, 5.33, 8.76], [6.72, 4.72, 3.38], [7.19, 10.04, 4.09], [2.02, 1.48, 8.66], [9.37, 5.4, 5.62], [10.73, 8.4, 4.89], [2.08, 10.49, 0.56]], "O": [[2.68, 6.16, 10.53], [5.97, 0.99, 0.0], [1.68, 4.53, 4.04], [5.83, 8.19, 0.17], [10.54, 2.33, 4.52], [8.3, 4.62, 7.4], [10.67, 6.06, 0.83], [2.19, 1.55, 4.49], [1.96, 8.36, 4.66], [7.75, 5.89, 1.97], [6.8, 10.69, 8.29], [8.27, 8.37, 1.55], [8.16, 3.8, 4.77], [0.54, 2.72, 9.58], [6.34, 2.98, 8.66], [0.06, 4.12, 6.52], [3.09, 3.61, 5.95], [5.61, 8.57, 3.05], [0.06, 5.24, 9.04], [9.6, 0.89, 2.29], [0.46, 9.2, 1.22], [5.15, 5.79, 9.82], [8.9, 3.54, 10.26], [4.64, 8.62, 7.66], [6.65, 9.33, 6.01], [6.51, 0.35, 2.5], [7.31, 3.0, 2.27], [0.94, 10.82, 9.62], [0.29, 10.47, 4.87], [1.99, 6.93, 2.21], [10.17, 6.35, 3.7], [4.23, 6.97, 5.02], [3.78, 10.46, 5.59], [8.95, 2.0, 7.71], [8.87, 8.8, 4.04], [2.7, 6.46, 7.72], [3.12, 1.48, 10.74], [2.04, 4.05, 1.27], [3.46, 10.01, 2.08], [10.3, 7.11, 6.44], [1.26, 1.38, 1.64], [4.05, 0.86, 8.34], [2.88, 8.74, 10.54], [4.99, 3.38, 0.53], [0.43, 7.91, 9.31], [8.11, 6.11, 10.21], [3.22, 3.46, 8.86], [7.25, 7.32, 7.78], [5.37, 3.76, 4.61], [8.54, 9.06, 9.77], [1.09, 1.49, 6.81], [1.69, 9.58, 7.15], [4.25, 2.05, 2.65], [7.48, 6.41, 4.6], [9.19, 0.76, 10.5], [5.74, 1.47, 6.07], [9.95, 3.84, 2.04], [5.6, 5.18, 6.96], [8.21, 0.92, 4.82], [9.73, 9.9, 7.32], [4.82, 5.6, 2.51]], "Sn": [[4.72, 2.28, 9.69], [5.18, 10.57, 7.07], [0.71, 5.28, 2.5], [7.98, 9.13, 7.85], [9.9, 3.68, 8.33], [1.27, 7.54, 0.32], [8.82, 2.34, 3.48]], "Zn": [[4.23, 5.16, 0.66], [3.72, 4.75, 7.44], [0.67, 6.59, 7.85], [0.58, 0.87, 3.36], [5.94, 7.07, 1.86]]}}, "density": {"method": "The volume that VASP's r²SCAN+rVV10 gave after the learned potential's quench.", "known_error": "It was 4% from the measured density (root mean square) in 45 oxide glasses and dense films.", "g_per_cm3": 6.53}, "thermal_conductivity": {"method": "Calculated by the harmonic theory of Allen and Feldman, in r²SCAN+rVV10 without spin, by our plane-wave PAW DFT code. That relaxed the cell's atoms again at its volume, to 0.003 eV/Å, and found its force constants by perturbation theory, at 500 eV and Γ. They were interpolated to 4×4×4 wavevectors, with the long-ranged forces of the Born charges. A mode's diffusivity sums its couplings to the others by the heat flux, and we gave that sum's delta function a Gaussian's standard deviation of 1 meV, which is four spacings of the lower half of the modes. The modes have Bose–Einstein statistics, and the structure is frozen at every temperature. Anharmonicity, the long free paths of sound waves, any electrons' heat and a film's interfaces are left out.", "known_error": "It usually reads low, and it failed its check on films. For about 55 bulk oxide glasses at room temperature, it gave a median 0.8 of the measured value, and 0.65 to 1.1 for eight in ten. About a quarter of those were measured as diffusivities, which we multiplied by our own heat capacities. For 19 oxide and nitride films the median was 0.8 too, but that range was 0.5 to 1.6, and it predicted the changes between one laboratory's films no better than assuming none. In–Zn and In–Ga–Zn oxides read 0.45 to 0.75, and no oxide of Hf or Zr could be checked. Other temperatures are nearly unchecked, and the cold values can be much lower still, as Si₃N₄'s was at 100 K.", "at_300_k_w_per_m_k": 0.823, "along_x_y_and_z_at_300_k_w_per_m_k": [0.832, 0.826, 0.812], "by_temperature_w_per_m_k": {"100 K": 0.461, "150 K": 0.606, "200 K": 0.706, "250 K": 0.775, "300 K": 0.823, "400 K": 0.881, "500 K": 0.913, "600 K": 0.931}}, "dielectric_response": {"method": "Perturbation theory in r²SCAN+rVV10 by our DFT code, on a shifted 2×2×2 mesh, with the ions' part from the harmonic modes at Γ. One soft mode can dominate that part in a cell.", "known_error": "These weren't themselves checked against measurements. In 356 oxide cells both constants were a median 2% above those of a method in VASP, whose static constant erred by about 25% against measured oxides. That one was 1.6 to 1.8 times too high for five of nine films with much La or Zr, and only 0.4 to 0.6 of the four highest measured constants, those of Nb₂O₅, SrTa₂O₆, LaLuO₃ and a bismuth borate.", "electronic_dielectric_constant": 4.3, "static_dielectric_constant": 16.1, "mean_born_charges_e": {"Ga": 3.04, "In": 3.29, "O": -2.12, "Sn": 4.06, "Zn": 2.15}}, "run_times": ["r²SCAN+rVV10 relaxation, perturbation theory with a field and Allen–Feldman sums in our DFT code (101 atoms): 744 s on 16 vCPUs (AMD EPYC)."]}